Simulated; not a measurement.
{"formula": "MoO2Cl2", "space_group": "Pmm2", "property": "electric field gradients and quadrupole couplings", "method": {"name": "r²SCAN+rVV10", "program": "dft", "known_error": "In our tests on 74 crystals, 83 quadrupole couplings of various elements lay typically 10% from the measured ones, and within 25% four times in five, though small ones can be far off."}, "notes": ["The gradients are for atoms at rest. Vzz is the tensor's principal value of largest size. A coupling is the size of eQVzz/h, for the isotope's tabulated quadrupole moment Q (Stone, IAEA, INDC(NDS)-0833, 2021). A site's number counts its element's sites in the structure's order.", "The remaining notes are on the crystal's structure and ground state.", "The crystal lies 40 meV per atom above another structure of this formula, one built by analogy with a form of MoO₂Br₂, in space group Cc.", "The gap in r²SCAN+rVV10 is typically 20 to 30% too narrow, by our tests."], "caution": "Some of these results are doubtful; see the notes after them.", "values": {"sites": {"Mo": {"Vzz_1e21_V_per_m2": -14.1, "asymmetry": 0.14, "isotope": "95Mo", "quadrupole_coupling_size_MHz": 7.5, "highest_NQR_line_MHz": 2.24}, "O1": {"Vzz_1e21_V_per_m2": -1.9, "asymmetry": 0.91, "isotope": "17O", "quadrupole_coupling_size_MHz": 1.18, "highest_NQR_line_MHz": 0.316}, "O2": {"Vzz_1e21_V_per_m2": -4.79, "asymmetry": 0.5, "isotope": "17O", "quadrupole_coupling_size_MHz": 2.96, "highest_NQR_line_MHz": 0.852}, "Cl": {"Vzz_1e21_V_per_m2": 11.9, "asymmetry": 0.28, "Vzz_axis": "along b (towards a neighbouring Mo)", "isotope": "35Cl", "quadrupole_coupling_size_MHz": 23.5, "highest_NQR_line_MHz": 11.9}}}, "structure": {"cell": {"a": 3.706, "b": 7.973, "c": 4.017}, "sites": [["Mo", "1a", 0, 0, 0], ["O", "1a", 0, 0, 0.4217], ["O", "1c", 0.5, 0, 0.9257], ["Cl", "2g", 0, 0.2841, 0.8987]], "relaxed_in": "r²SCAN+rVV10", "starting_structure": "a calculated one from the Alexandria database"}, "ground_state": {"method": "r²SCAN+rVV10", "program": "dft", "energy_above_hull_meV_per_atom": 40, "magnetic_order": "none"}, "notes_on_the_results": {"notes": ["By Löwdin's projections, Cl's p orbital along the axis of Vzz holds 1.62 electrons, and the two across it 1.83 each on average. These counts move charge from anions to cations, so they compare only between sites with like neighbours, and to about 0.03 electron. In our tests such counts followed large changes of a gradient, but not always those of about 10%.", "Where the asymmetry is near 1, Vzz's sign and axis say little."]}, "run_times": {"this_property": ["r²SCAN+rVV10 single point with electric field gradients (5 atoms, 320 k-points): 26 s on 4 vCPUs (Intel Xeon).", "r²SCAN+rVV10 single point (5 atoms, 320 k-points): 21 s on 4 vCPUs (Intel Xeon).", "Together these used 3.1 vCPU-minutes."]}}